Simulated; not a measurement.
{"fragment": "CH3O", "formula": "CH3O", "covered_by": "acac*, 3 in the cell, or 1.8 a nm²", "abbreviations": {"acac": "acetylacetonate, C5H7O2"}, "face": "Ru(10-15)", "about": "Part of a network of reactions for the thermal atomic layer deposition of Ru on itself. The slab was cut from the crystal at rev-vdW-DF2's lattice (a = 2.711, c = 4.276 Å), and is 7.2 Å thick, with its lowest 50% of atoms held. It has narrow (0001) terraces, between steps of both close-packed sorts. In rev-vdW-DF2's tests of this slab with Cl, CO and an adatom, a finer k-mesh than the energies' moved an energy of adsorption by up to 0.01 eV (0.6%), a wider cell (where the site was the same) by 0.01 eV (0.6%), and more held layers by 0.13 eV (7.0%), where the percentages are of those energies' mean size.", "method": "Plane-wave PAW DFT in our DFT code. rev-vdW-DF2 made the structures and vibrations, from starts that learned potentials proposed, and r²SCAN+rVV10, optB88-vdW and RPBE are single points on those structures. optB88-vdW is close kin to rev-vdW-DF2, so their agreement shows little. RPBE has no dispersion, so it binds large fragments too weakly, to the slab and to each other. A star marks what is adsorbed. Energies are electronic, with no zero-point energy unless they say so. PET-MAD ran with D3 dispersion. The slab is Ru100, with its lowest 50 atoms held, in a cell of 1.69 nm² by 25 Å, with a dipole correction. Its k-mesh is 2×2 shifted for structures and 2×2 shifted for energies, which are extrapolated from a Gaussian smearing of 0.2 eV. Each energy had a search for lower electronic states. rev-vdW-DF2's also tested for a magnet, and the other methods have spin only where it found one. In a bond or a structure the slab's atoms are marked (s) and the layer's (l), and z is from the slab's highest atom under the layer alone. Atoms count as bonded within 1.22 times the sum of their covalent radii plus 0.1 Å, and hollows of different stacking aren't told apart. Wavenumbers are with the slab held still, so by the reduced mass the stretch of a bond to one of its atoms is too low, by up to about half where that atom is much the lighter. The layer is held still too, so the stretch of a heavy atom's bond to one of its light atoms can be several times too low. The layer's copies are spectators, and whatever the equation names is added to them. Every structure has that same count, which stay whole on the slab but are arranged anew, and its energy is taken against the layer alone, as its own search arranged it, which needn't be the lowest way. What is added can squeeze the spectators into the rest of a small cell, which can cost more than on a wide face at this coverage. Only a metal atom that is added, bare or in a complex, may bond to spectators, and not if one of its ligands is their like. Any other bond to one counts as another species, and so as another step. Whether such a layer would form, or last at a process's temperature, isn't tested here.", "the_layer_alone_in_rev-vdW-DF2": {"copies_by_their_bonds": {"C to 1 Ru (×2); O to 1 Ru; O to 2 Ru": 1, "O to 2 Ru (×2)": 1, "C to 1 Ru (×2); O to 1 Ru (×2)": 1}}, "known_errors": ["Against 9 binding energies of H, O and small molecules on Ru, Rh and Ir, derived from measurements, the mean absolute error was 0.33 eV (29% of the mean size) in rev-vdW-DF2, 0.49 (43%) in r²SCAN+rVV10, 0.33 (29%) in optB88-vdW and 0.29 (25%) in RPBE. In rev-vdW-DF2, all of them were too strong. RPBE's error is mostly that of NH₃ and two alkanes, which it binds too weakly or not at all. In rev-vdW-DF2, 7 differences between them of over 0.2 eV (0.61 on average) were 25% off, and 100% had the right sign. So rev-vdW-DF2 missed our pass mark (0.2 eV and 25%, with differences under 50% off and 85% right in sign). Trends between faces are barely tested. No measured case had a halogen, a precursor or a large ligand, or was on Mo or a compound.", "That check is of clean faces. Among spectators only two values were checked, water's binding among O on Ru and CO's barrier to burning among O on Rh (with 0.44 of a layer, against the measured 0.5), and the mean absolute error was 0.18 eV (20% of the mean size) in rev-vdW-DF2, 0.33 (37%) in r²SCAN+rVV10, 0.18 (21%) in optB88-vdW and 0.27 (30%) in RPBE. These are too few for a pass.", "A lower arrangement may exist. A fragment that is no step's reactant has seldom had such a start.", "Of 161 random states and tops on covered faces, a search twice as long from another seed found one lower by over 0.1 eV for 29 (18%), by 1.12 eV at most, and only a higher one for 25. It found one for 1 of the 2 that had none.", "In 14 random cases with no spin in the narrower cells, VASP's r²SCAN+rVV10 gave the saddles' heights over their two ends within 0.008 eV of this program's on average (1.0% of their mean size), and 0.04 eV at worst."], "search": "The learned potential PET-MAD relaxed 66 starts, and then 32 changes to the lowest. Some were set aside, as it bonded to a spectator (7 starts); a spectator broke up (2 starts). Another learned potential relaxed the lowest again. DFT relaxed 4 of the proposed structures.", "reaction": "CH4(g) + H2O(g) → CH3O* + 1.5 H2(g)", "its_energy_eV": {"covered": {"rev-vdW-DF2": -0.28, "r²SCAN+rVV10": -0.34, "optB88-vdW": -0.28, "RPBE": 0.73, "range": "1.07 eV, 263% of their mean size (0.06 eV without RPBE)", "signs": "differ, but only by RPBE's"}, "clean": {"rev-vdW-DF2": -0.03, "r²SCAN+rVV10": -0.05, "optB88-vdW": -0.11, "RPBE": 0.65}}, "rise_from_the_clean_face_eV": {"rev-vdW-DF2": -0.25, "r²SCAN+rVV10": -0.29, "optB88-vdW": -0.17, "RPBE": 0.08, "range": "0.37 eV, 187% of their mean size (0.12 eV without RPBE)", "signs": "differ, but only by RPBE's"}, "in_rev-vdW-DF2": {"bonded": "O to 2 Ru", "bonded_on_the_clean_face": "O to 2 Ru", "bonds_to_the_slab_Å": {"O5–Ru(s)": [2.06, 2.07]}, "own_bonds_Å": {"C1–H2": 1.1, "C1–H3": 1.1, "C1–H4": 1.1, "C1–O5": 1.44}, "bader_charge_e": -0.47, "bader_charges_e": {"C1": 0.47, "H2": 0.03, "H3": 0.02, "H4": 0.02, "O5": -1.01}, "work_function_eV": {"the_layer_alone": 4.04, "with_it": 4.21}, "wavenumbers_cm-1": "60 109 140 193 328 363 965 1119 1128 1406 1424 1428 2902 2973 2991", "to_the_nearest_spectators_Å": ["H3–H(l) 3.14", "O5–H(l) 3.22", "H2–O(l) 3.84"], "structure_Å": "C1 0.00 0.00 2.60; H2 0.27 -0.89 3.20; H3 0.92 0.51 2.27; H4 -0.60 0.69 3.22; O5 -0.80 -0.42 1.48; Ru(s) -1.37 0.84 -0.05; Ru(s) -0.07 -1.58 -0.06; H(l) 1.43 3.42 3.30; H(l) -3.74 -1.70 1.79; O(l) 1.69 -4.21 1.86"}, "notes": ["Some of the clean face's values are from a cell of another width."], "run_times": ["a search for a fragment's layers with the learned potential PET-MAD (240 atoms): 7,437 s on 16 vCPUs (AMD EPYC).", "anneals by molecular dynamics, and relaxations with a learned potential, and not DFT (142 atoms): 126 s on one shared H100.", "relaxations with a learned potential, and not DFT, 2 runs (142 to 147 atoms): 3 s each on one shared H100.", "rev-vdW-DF2 relaxation of a slab in our DFT code, 8 runs (142 to 147 atoms): 330 to 1,024 s each on 16 vCPUs (AMD EPYC, Intel Xeon).", "rev-vdW-DF2 single point on a slab in our DFT code, with a search for lower electronic states, 4 runs (142 to 147 atoms): 78 to 854 s each on 16 vCPUs (AMD EPYC, Intel Xeon).", "a search for a fragment's poses with the learned potential PET-MAD (105 atoms): 179 s on 16 vCPUs (AMD EPYC).", "a search for a fragment's poses among spectators with the learned potential PET-MAD (147 atoms): 1,032 s on 16 vCPUs (Intel Xeon).", "r²SCAN+rVV10 single point on a slab in our DFT code, with a search for lower electronic states, 2 runs (142 to 147 atoms): 326 to 1,121 s each on 16 vCPUs (AMD EPYC, Intel Xeon).", "optB88-vdW single point on a slab in our DFT code, with a search for lower electronic states, 2 runs (142 to 147 atoms): 128 to 242 s each on 16 vCPUs (Intel Xeon).", "RPBE single point on a slab in our DFT code, with a search for lower electronic states, 2 runs (142 to 147 atoms): 64 to 121 s each on 16 vCPUs (AMD EPYC, Intel Xeon).", "rev-vdW-DF2 force constants of an adsorbate by finite differences in our DFT code (147 atoms): 1,332 s on 16 vCPUs (AMD EPYC)."]}